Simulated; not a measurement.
{"formula": "Cr6CN2", "space_group": "P-31m", "property": "magnetic moments under pressure", "method": {"name": "r²SCAN, from cells of slightly less and more volume with the shape and atoms relaxed, at 0 K", "program": "dft", "known_error": "In our tests of r²SCAN on three strongly magnetic metals, the net moment's fall with pressure was within 12% of the measured one in two of them, but three times too small in YFe₂, and in 29 crystals whose d ln m/d ln V was 1 or more, another meta-GGA found no magnetic order in half, and typically differed by a factor of two in the rest."}, "notes": ["r²SCAN can give V, Cr or Mn moments that are too large, or that the real metal lacks, and may then make it far too soft. In one test, on ten metals in which a third or more of the atoms were of those elements and had at least 1 μB, three bulk moduli were 24 to 43% below the measured ones, and the rest within 18%.", "The remaining notes are on the crystal's structure and ground state.", "r²SCAN can give a metal moments that are too large, or that the real one lacks, and can choose the wrong order.", "r²SCAN puts the magnetic metals Cr, Fe and Co too low in energy beside many of their compounds, so this crystal's energy above the hull may be too high."], "caution": "The crystal's structure or ground state is in some doubt; see the notes after the results.", "structure": {"cell": {"a": 4.874, "c": 4.533}, "sites": [["Cr", "6k", 0.338, 0, 0.2461], ["C", "1a", 0, 0, 0], ["N", "2d", "1/3", "2/3", 0.5]], "relaxed_in": "r²SCAN", "starting_structure": "a calculated one, made by putting other elements into a structure from the Materials Project or the Crystallography Open Database and relaxing it with the learned potential PET-OMat"}, "values": {"log_moment_slope_with_log_volume": 2.05, "hydrostatic_bulk_modulus_GPa": 170}, "ground_state": {"method": "r²SCAN", "program": "dft", "energy_above_hull_meV_per_atom": 93, "magnetic_order": "antiferromagnetic"}, "notes_on_the_results": {"notes": ["With 2% less and more volume (steps of 0.02 in ln V), and the shape and atoms relaxed, in the same magnetic order, the pressure changes by +3.58 and −3.23 GPa, which is a bulk modulus of 170 GPa. Each 1% of volume changes a by 0.35% and c by 0.31%.", "The integral of the spin density's size, which is 1.59 μB per atom, changes by −4.16% when squeezed and by +4.04% when stretched, so d ln m/d ln V is 2.05.", "The remaining notes are on the crystal's structure and ground state.", "A non-collinear magnetic order, of which none was calculated, is likely to be lower.", "In its magnetic order, a distortion strains the crystal by up to 1.0% and shifts atoms by up to 0.10 Å, which is averaged out in the structure that is given."]}, "run_times": {"this_property": ["r²SCAN relaxation in a fixed cell, 7 runs (18 atoms, 448 k-points, spin-polarised): from 35 s (2 steps) to 95 s (6 steps) on 16 vCPUs (AMD EPYC), summing to 6.8 min."]}}